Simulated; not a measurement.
{"formula": "V6O7F5", "space_group": "P1", "property": "magnetic ground state among collinear orders", "method": {"name": "r²SCAN+U (U = 1 eV on V)", "program": "dft", "known_error": "On oxides and halides with a U in our tests, it told rightly whether a magnet has a net moment or is an antiferromagnet in 158 of 184, missed measured ordered moments by 0.3 μB on average, and gave an order to 10 of 11 that really have none. Its competing phases and elements may have used one too. Put on one zero, their energies agreed within 0.13 meV per atom in nine of ten, but about one magnetic run in fifty ended in another state."}, "notes": ["The moments are spins alone, and a site's is that within a sphere whose radius is about 0.4 of its atom's shortest bond.", "A label such as V1 counts that element's sites, in the structure's order.", "In our tests on oxides, the gap in r²SCAN with a U missed measured ones by 0.5 eV on average, and was about as often too wide as too narrow."], "caution": "Some of these results are doubtful; see the notes after them.", "structure": {"cell": {"a": 4.582, "b": 5.531, "c": 7.644, "alpha": 87.08, "beta": 89.19, "gamma": 89.37}, "sites": [["V", "1a", 0, 0, 0], ["V", "1a", -0.001, 0.6703, 0.3307], ["V", "1a", 0.4433, 0.1926, 0.3404], ["V", "1a", 0.4779, 0.5122, 0.9918], ["V", "1a", 0.4871, 0.8647, 0.6866], ["V", "1a", 0.9447, 0.3292, 0.6533], ["O", "1a", 0.1658, 0.973, 0.2375], ["O", "1a", 0.261, 0.1522, 0.5789], ["O", "1a", 0.2864, 0.8094, 0.9004], ["O", "1a", 0.2848, 0.4752, 0.2252], ["O", "1a", 0.6903, 0.5422, 0.7732], ["O", "1a", 0.7754, 0.3831, 0.4357], ["O", "1a", 0.7813, 0.0541, 0.7739], ["F", "1a", 0.1761, 0.311, 0.9002], ["F", "1a", 0.1859, 0.6456, 0.5685], ["F", "1a", 0.6755, 0.204, 0.1012], ["F", "1a", 0.6684, 0.8812, 0.4384], ["F", "1a", 0.7791, 0.7062, 0.1015]], "relaxed_in": "r²SCAN+U (U = 1 eV on V)", "starting_structure": "a calculated one from the Materials Project"}, "values": {"magnetic_order": "ferromagnetic", "kind_of_order_is_decided_in_this_method": true, "net_moment_μB_per_formula_unit": 11.0, "magnetisation_T": 0.66, "site_moments_μB": {"V1": 1.52, "V2": 1.53, "V3": 1.49, "V4": 1.54, "V5": 1.44, "V6": 1.04, "O1": -0.06, "O2": -0.1, "O3": -0.05, "O4": -0.07, "O5": -0.07, "O6": -0.05, "O7": -0.06}, "list_of_orders": [{"order": "parallel spins", "energy_meV_per_magnetic_atom": 0}, {"order": "spins opposed in none of the V4–V5 pairs at 2.96 Å, none of the V2–V6 pairs at 3.04 Å, all of the V1–V2 pairs at 3.04 Å, none of the V1–V4 pairs at 3.46 Å, all of the V2–V4 pairs at 3.51 Å and none of the V4–V6 pairs at 3.52 Å", "energy_meV_per_magnetic_atom": 11.1}, {"order": "spins opposed in all of the V4–V5 pairs at 2.96 Å, none of the V2–V6 pairs at 3.04 Å, all of the V1–V2 pairs at 3.04 Å, all of the V1–V4 pairs at 3.46 Å, none of the V2–V4 pairs at 3.51 Å and all of the V4–V6 pairs at 3.52 Å", "energy_meV_per_magnetic_atom": 15.0}]}, "ground_state": {"method": "r²SCAN+U", "program": "dft", "energy_above_hull_meV_per_atom": 29}, "notes_on_the_results": {"notes": ["By their coarse meshes of k-points, the list's energies can be several meV off.", "This is the lowest state found from 46 collinear starts. The list's distances and energies, per V, are from rougher runs with fewer k-points, on the structure relaxed from parallel spins. With the two compared states relaxed and with the full k-points, the best other state of short period (spins opposed in all of the V4–V5 pairs at 2.96 Å, none of V2–V6 at 3.04 Å, none of V1–V2 at 3.04 Å, all of V1–V4 at 3.46 Å, all of V2–V4 at 3.51 Å and all of V4–V6 at 3.52 Å) lies 15.1 meV per V higher. An order that turns over less often, as with two layers up and two down, lies closer to parallel spins, at +10.0 meV per V with the full k-points, but isn't counted as the best other state. At least one more order whose period is longer than the shortest in its direction lies closer too, and isn't counted either. The list leaves out further states, from +15.4 up.", "The electrons with a U may settle in several states, and this is the lowest that a search found in this cell."]}}